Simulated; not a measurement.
{"formula": "SrMg2As2", "space_group": "P-3m1", "property": "point defect", "of": {"defect": "Sr on Mg's site"}, "method": {"name": "r²SCAN+rVV10 supercell at one k-point, searched from several starting structures in PBEsol, corrected for its size, and set against HSE06's band edges", "program": "VASP 6.6.1, with our DFT code for the band edges and the permittivity, and pydefect 0.10.1 for the correction"}, "notes": ["Charges from +2 to −2 were calculated, in a supercell of 50 atoms whose images lie 10.6 Å apart. There, at one mean-value k-point, away from Γ, VASP relaxed 15 defect structures with PBEsol, and then, with r²SCAN+rVV10, the best at each charge that the defect held. A relaxation stops, often at its first step in the second functional, once it is predicted to gain under 4 meV more in the first or 8 meV in the second, and that gain is counted. One that runs out of steps may have up to 50 meV left. The size correction (after Kumagai and Oba) uses a static permittivity of 12.4 to 14.2 by axis.", "An electron that might trap itself beside it wasn't sought. Only the nearest neighbours are listed, so longer bonds may be left out.", "The remaining notes are on the crystal's structure and ground state.", "The gap in r²SCAN+rVV10 is typically 20 to 30% too narrow, by our tests."], "structure": {"cell": {"a": 4.401, "c": 7.385}, "sites": [["Sr", "1a", 0, 0, 0], ["Mg", "2d", "1/3", "2/3", 0.3715], ["As", "2d", "1/3", "2/3", 0.738]], "relaxed_in": "r²SCAN+rVV10", "starting_structure": "a calculated one from the Materials Project"}, "values": {"host_band_gap_eV": 1.95, "stable_charges": [0], "transition_levels": [], "formation_energy_with_fermi_level_at_valence_band_top_eV": {"0": 1.07}, "formation_energy_with_fermi_level_in_mid_gap_eV": 1.07, "growth_for_these_energies": {"favours_the_defect": "most", "chemical_potentials_from_elements_at_0_K_eV": {"Sr": -0.6, "Mg": 0.0}, "in_equilibrium_with": ["solid Sr₂MgAs₂ from OQMD"]}, "opposite_growth": {"chemical_potentials_from_elements_at_0_K_eV": {"Sr": -1.9, "Mg": 0.0}, "in_equilibrium_with": ["solid Mg₃As₂ from the Materials Project"], "adds_to_formation_energy_eV": 1.3}}, "ground_state": {"method": "r²SCAN+rVV10", "program": "our DFT code", "energy_above_hull_meV_per_atom": 0, "magnetic_order": "none"}, "notes_on_the_results": {"notes": ["Aligned by the mean electrostatic potential, HSE06's valence-band top lies 0.21 eV below r²SCAN+rVV10's, and its conduction-band bottom 0.06 eV above r²SCAN+rVV10's, whose gap is 1.68 eV with the supercell's settings. Unless it is said below, a deep level stays put while those edges move, so its depth changes by that edge's shift.", "The defect is neutral at every Fermi level, with no level in the gap.", "At a charge of 0, it has 4 As at 2.88 to 2.94 Å and 3 Mg at 3.30 Å, where Mg had 4 As at 2.67 to 2.71 Å and 3 Mg at 3.17 Å."], "on_the_method": {"known_error": "This sort of defect wasn't checked systematically, but donors' levels deeper than 0.1 eV were 0.4 eV from measured ones on average, and anion vacancies' 0.6 eV; formation energies were 0.5 eV off for Schottky and Frenkel pairs, nearly all in halides, and a like calculation of neutral oxygen vacancies was 0.8 eV off."}}, "run_times": {"this_property": ["Our DFT code, r²SCAN single point, 2 runs (5 atoms): 6 s (75 k-points) and 7 s (375 k-points) on 4 vCPUs (AMD EPYC).", "Our DFT code, r²SCAN single point with band energies, 2 runs (5 atoms, 75 k-points): 7 s (bands at 25 k-points) and 9 s (bands at 69 k-points) on 4 vCPUs (AMD EPYC).", "Our DFT code, HSE06 single point with band energies (5 atoms, 75 k-points, bands at 4 k-points): 20 s on 16 vCPUs (AMD EPYC).", "Our DFT code, r²SCAN single point with band energies (5 atoms, 196 k-points, bands at 4 k-points): 6 s on 4 vCPUs (AMD EPYC).", "Our DFT code, r²SCAN DFPT Γ-point phonons, permittivity and Born charges with their ground state (5 atoms, 144 k-points, 320-point k-mesh for the density and further k-points of its own for the field's response): 20 s on 16 vCPUs (AMD EPYC).", "pydefect, finite-size charge corrections, 12 runs: 2 to 3 s each on 4 vCPUs (AMD EPYC), summing to 26 s.", "Its runs, timed or not, include those on the perfect crystal, and any on an element, but not those behind its hull of competing phases."]}}